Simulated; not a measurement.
{"formula": "BaCrSi4O10", "space_group": "P4/ncc", "property": "relaxed structure and formation energy", "method": {"name": "r²SCAN+U (U = 1 eV on Cr)", "program": "dft", "known_error": "On oxides and halides with a U in our tests, it missed measured formation enthalpies by 0.03 eV per atom and volumes by 1% on average. Its competing phases and elements may have used any of our builds. Put on one zero, their energies agreed within 0.13 meV per atom in nine of ten, but about one magnetic run in fifty ended in another state."}, "notes": ["A learned potential took the relaxation's first steps, and DFT finished it. No distortion of lower symmetry was looked for, except any that an order of spins or orbitals brings, so the crystal may be unstable against one.", "The hull is built from a list of measured and predicted phases of these elements, in the same method. Most of those were relaxed by a learned potential and then loosely by DFT, which in a few left the potential's cell as it was.", "The energies of the metals with a U, and of O₂, F₂ and Cl₂, each have a shift that is fitted to measured formation enthalpies.", "A label such as O1 counts that element's sites, in the structure's order.", "The formation energy is relative to bcc Ba, Cr's fitted energy, diamond Si and O₂'s fitted energy.", "Our list of phases has no other structure of this formula, so none was compared.", "In our tests on oxides, the gap in r²SCAN with a U missed measured ones by 0.5 eV on average, and was about as often too wide as too narrow.", "r²SCAN+U can choose the wrong magnetic order, or give one to a crystal that really has none."], "caution": "Some of these results are doubtful; see the notes after them.", "values": {"formation_energy_eV_per_atom": -3.05, "energy_above_hull_meV_per_atom": 6, "band_gap_eV": 3.17, "gap_is_direct": true, "least_direct_gap_eV": 3.17, "density_g_per_cm3": 3.33, "volume_Å3_per_atom": 14.4, "magnetic_order": "antiferromagnetic", "kind_of_order_is_decided_in_this_method": false, "net_moment_μB_per_formula_unit": 0.0, "dimensions_of_bonding": 3, "is_polar": false, "nearest_neighbours_Å": {"Si–O": 1.59, "Cr–O": 1.99, "Ba–O": 2.73}, "neighbours": {"Ba": "8 O (4 at 2.73 and 4 at 2.94 Å) [4 more O at 3.55 Å]", "Cr": "4 O at 1.99 Å [CrO₄ square]", "Si": "4 O at 1.59 to 1.64 Å [SiO₄ tetrahedron, angles 105 to 115°]", "O1": "2 Si at 1.61 Å (177° apart)", "O2": "2 Si at 1.63 and 1.64 Å (151° apart) and 1 Ba at 2.94 Å", "O3": "1 Si at 1.59 Å, 1 Cr at 1.99 Å (Si–O–Cr 133°) and 1 Ba at 2.73 Å"}, "shortest_distances_of_other_pairs_Å": {"Si–Si": 3.16, "Cr–Si": 3.28, "Ba–Si": 3.5}, "lowest_mixture_of_other_formulas": [{"formula": "BaCrSi2O6", "space_group": "I4/mcm", "share_of_atoms": 0.625, "formation_energy_eV_per_atom": -3.018, "structure_is_from": "our own calculations"}, {"formula": "SiO2", "space_group": "P3_221", "share_of_atoms": 0.375, "formation_energy_eV_per_atom": -3.12, "structure_is_from": "the Materials Project"}], "energy_above_that_mixture_meV_per_atom": 6}, "measured": ["Measured at an unlisted temperature: a = 7.531 Å and c = 16.052 Å (Miletich et al., American Mineralogist 82, 697, 1997; COD 9001855). The relaxed volume is 1.3% larger. In the measured cell, the relaxed fractional coordinates put every atom within 0.04 Å of its measured place.", "Measured: volume 14.23 Å³/atom (diffraction)."], "structure": {"origin_choice": 2, "cell": {"a": 7.546, "c": 16.19}, "sites": [["Ba", "4b", 0.75, 0.25, 0], ["Cr", "4c", 0.25, 0.25, 0.0924], ["Si", "16g", 0.0174, 0.0664, 0.3456], ["O", "8f", 0.5285, 0.4715, 0.25], ["O", "16g", 0.0035, 0.2206, 0.8631], ["O", "16g", 0.0235, 0.1139, 0.0903]], "relaxed_in": "r²SCAN+U (U = 1 eV on Cr)", "before_relaxation": {"source": "a measured one from the Crystallography Open Database", "space_group": "P4/ncc", "origin_choice": 2, "cell": {"a": 7.531, "c": 16.052}, "sites": [["Ba", "4b", 0.75, 0.25, 0], ["Cr", "4c", 0.25, 0.25, 0.0918], ["Si", "16g", 0.0196, 0.0649, 0.3456], ["O", "8f", 0.5272, 0.4728, 0.25], ["O", "16g", 0.0036, 0.223, 0.8628], ["O", "16g", 0.025, 0.109, 0.0897]]}}, "notes_on_the_results": {"notes": ["The lowest orders that were compared lie within 1 meV per magnetic atom of each other, so in this method the crystal would order only below about 10 K, if at all, unless other pairs of spins couple more strongly.", "Through its 8 O, Ba shares edges with 4 Si, and corners with 4 Cr and 4 Si. Through its 4 O, Cr shares corners with 4 Ba and 4 Si. Through its 4 O, Si shares an edge with 1 Ba, and corners with 1 Ba, 1 Cr and 3 Si (Si–O–Si 151 to 177°).", "The relaxed crystal is itself among the listed phases, one from the Materials Project, and the Materials Project or the COD lists a sample in its space group.", "The magnetic order is undecided, since the lowest states are too close to rank with confidence.", "The gap depends on the order: in r²SCAN+U and on the same k-points, another state, with a net moment of 4.0 μB per formula unit, has a gap that is 0.21 eV narrower.", "Occupations of the d shells' natural orbitals, out of 1 for each spin, with U = 1 eV on Cr: Cr, majority 0.99 × 2, 0.98, 0.90, 0.24 and minority 0.18, 0.07, 0.04 × 3.", "The electrons with a U may settle in several states, and this is the lowest that a search found in this cell.", "The band gap is direct, at Γ."]}, "run_times": {"relaxation_and_ground_state": ["The learned potential PET-OMat, first guess at the structure, which DFT may not use (64 atoms): 8 s on 4 vCPUs (AMD EPYC).", "r²SCAN+U single point, 13 runs (spin-polarised): from 15 s (64 atoms, 8 k-points, light settings) to 81 s (64 atoms, 75 k-points) on 16 vCPUs (AMD EPYC), summing to 7.1 min.", "r²SCAN+U search for the lowest filling of the orbitals, 2 runs (64 atoms, 4 k-points, spin-polarised, light settings): 51 s to 3.1 min each on 4 vCPUs (AMD EPYC).", "r²SCAN+U relaxation (64 atoms, 18 k-points, spin-polarised, 6 steps): 43 s on 16 vCPUs (AMD EPYC).", "r²SCAN+U single point with band energies, 2 runs (64 atoms, 75 k-points, spin-polarised): 72 s (bands at 3 k-points) and 1.8 min (bands at 15 k-points) on 16 vCPUs (AMD EPYC).", "Together these used 3.1 vCPU-hours."]}}